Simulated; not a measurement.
{"title": "On β-ZrF₄(100) with one added ZrF₄ unit, one Zr atom takes 2 CH₃COO in exchange for the surface's halide", "sort": "ligand exchange", "process": "A model of a step in thermal atomic layer etching. Materials and reagents are varied systematically, so this pair needn't be a known or workable etch.", "surface": "β-ZrF₄(100) with one added ZrF₄ unit. The reacting atom is the added Zr. As prepared it has 6 F as neighbours, of which 2 F are terminal. But the starting surface here is a rebuilt form that a search found, 0.06 eV below the prepared one in r²SCAN+rVV10, in which the Zr atom has 6 F as neighbours.", "notation": "Each energy is that of its equation's right side less the left, so it's negative where energy is released. What isn't in square brackets is a gas.", "series": [{"series": "On fluorides and fluorinated surfaces, a metal atom takes 2 CH₃COO in exchange for the surface's halide", "what_changes": "the surface", "here": "β-ZrF₄(100) with one added ZrF₄ unit"}, {"series": "On β-ZrF₄(100) with one added ZrF₄ unit, one Zr atom takes 2 of an anionic ligand in exchange for the surface's halide", "what_changes": "the ligand", "here": "CH₃COO"}, {"series": "On β-ZrF₄(100) with one added ZrF₄ unit, one Zr atom takes one CH₃COO after another", "what_changes": "their number", "here": 2}], "method": {"slab": "The slab was cut from the crystal, at r²SCAN+rVV10's lattice, as a stoichiometric and nonpolar one whose ending the learned potential PET-MAD chose. Both its sides were relaxed in r²SCAN+rVV10 before its lowest atoms were held. One formula unit was then put on top, in the lowest place that the potential found, as a model of a rough surface. A search with that potential then led to a lower form of its top, which DFT confirmed and relaxed. For this record DFT relaxed all but the 54 held atoms of the slab's 165 (Zr₃₃F₁₃₂), in a periodic cell of 12.59 by 12.59 Å at 75° (1.54 nm²) that is 35 Å high.", "dft": "Plane-wave PAW DFT in our DFT code, with a cutoff of 570 eV (around which the plane waves fade out), the Γ point alone, Gaussian smearing of 0.02 eV and a dipole correction. Each gas is one molecule in a box, at the same cutoff. Structures were converged on r²SCAN+rVV10's own forces, to 0.03 eV/Å unless a doubt says otherwise, by our optimiser, in which a learned potential only chooses the next point. Each energy is then a single point with a search for lower electronic states, magnetic ones included. The values in HSE06-D3(BJ), rev-vdW-DF2, RPBE and ωB97M-V are such single points on r²SCAN+rVV10's structures, and not those methods' own minima or saddles. RPBE has no dispersion term, so can put a state that dispersion binds, as it does a large adsorbed molecule, far too high.", "search": "Each changed surface was searched with the potential PET-MAD-S 1.6, learned from r²SCAN without spin, with D3(BJ) added, in 192 to 480 relaxations from random starts, short hot dynamics, ligands placed anew and hops of anions. Only forms in which every ligand is whole and bonded to the reacting atom, and no other metal atom has moved by over 1.6 Å, were counted. Those counts include a deeper search, from new starts and with more moves of anions, for the surface with 2 CH₃COO on its Zr atom and 2 F fewer and the surface without its Zr atom and 4 F. The vacancy was also searched without the limit on moves, which gained 0.1 eV at most. More starts were then made from these states' forms and their relatives' (with other ligands, or more or fewer, on this slab or a like one), and most were first relaxed and ranked with a second learned potential. Such a start led DFT to the given form of [the starting surface], [the surface with 1 CH₃COO on its Zr atom and 1 F fewer] and [the surface with 2 CH₃COO on its Zr atom and 2 F fewer]. This record's counts and times leave out that ranking, and the starts that weren't kept. Molecules' shapes and spins were searched with the learned potential OrbMol-v2. DFT relaxed the lowest one or few of each, and its own lowest is given. A lower form may exist.", "crystal": "The bulk crystal is ZrF₄ in the space group C2/c, relaxed in r²SCAN+rVV10, with a 3×3×4 mesh of k-points."}, "known_errors": ["This sort missed our check against the temperatures at which chlorosilanes and TiCl₄ begin to etch fluoride powders, which tests only an order. Over 17 cases, the energy of an atom's whole removal from one flat face in r²SCAN+rVV10 put 28 of 38 like pairs (74%) in the measured order, where the mark was 75% and chance gives 50%. Those cases rest on seven slabs, and no other ligand or sort of surface was tested.", "A search with twice the effort and another seed led DFT to a form of one of the changed surfaces over 0.1 eV lower in 11 of 46 repeated cases (by up to 1.33 eV). Those repeats were made without any deeper search. On halides, slabs with 1.5 to 2.1 times the atoms changed 12 cases' energies by 0.076 eV on average (2.1% of their mean size), and by at most 0.22. VASP, on the same structures and where it found the same total moments, changed 26 cases' energies by 0.035 eV on average (1.3% of their mean size), and by at most 0.18. A finer k-mesh changed 24 cases' energies by 0.007 eV on average (0.2% of their mean size), and by at most 0.08.", "With two or more ligands on the atom, one search alone can miss a far lower form. ", "Molecules and crystals passed our check of the changes between like cases, against measured or tabulated enthalpies, which include the vibrations that these energies lack. r²SCAN+rVV10's mean errors, with their shares of the enthalpies' mean size, were 0.17 eV (5%) for 19 sublimations of halides, 0.10 eV (9%) for 13 gaseous dimers and adducts, 0.31 eV (33%) for 9 gas reactions that each exchange two to four F for Cl (half of it from InF₃ alone) and 0.33 eV (35%) for 4 reactions that form gaseous acetylacetonates. In the first two groups its values mostly lie above the enthalpies. On r²SCAN+rVV10's structures the four shares were 4, 8, 50 and 52% in HSE06-D3(BJ); 11, 10, 39 and 46% in rev-vdW-DF2; 43, 42, 41 and 53% in RPBE; 4, 5, 35 and 24% in ωB97M-V.", "Energies are electronic ones, extrapolated to no smearing, with no zero-point, thermal or entropy terms and no spin–orbit coupling. They hold for this slab and coverage, and the slab's size wasn't varied for this case.", "These are differences between minima. No barrier was calculated, nor any decomposition of the ligands, and each gas is the one written molecule, though some would condense or form larger ones."], "values": [{"quantity": "energy to take up the last ligand from its acid", "definition": "[the surface with 1 CH₃COO on its Zr atom and 1 F fewer] + CH₃COOH → [the surface with 2 CH₃COO on its Zr atom and 2 F fewer] + HF", "eV": {"r²SCAN+rVV10": -0.49, "HSE06-D3(BJ)": -0.42, "rev-vdW-DF2": -0.37, "RPBE": 0.32, "ωB97M-V": -0.56}, "agreement": "The 4 methods with dispersion agree on the sign, and span 0.19 eV, or 39% of r²SCAN+rVV10's value. RPBE, without dispersion, has the opposite sign to r²SCAN+rVV10."}, {"quantity": "energy for the atom to leave with its ligands", "definition": "[the surface with 2 CH₃COO on its Zr atom and 2 F fewer] → [the surface without its Zr atom and 4 F] + ZrF₂(CH₃COO)₂", "eV": {"r²SCAN+rVV10": 3.51, "HSE06-D3(BJ)": 3.05, "rev-vdW-DF2": 2.63, "RPBE": 0.0, "ωB97M-V": 3.6}, "agreement": "The 4 methods with dispersion agree on the sign, and span 0.97 eV, or 28% of r²SCAN+rVV10's value."}, {"quantity": "energy for the atom to leave as its plain halide", "definition": "[the starting surface] → [the surface without its Zr atom and 4 F] + ZrF₄", "eV": {"r²SCAN+rVV10": 2.1, "HSE06-D3(BJ)": 1.54, "rev-vdW-DF2": 1.21, "RPBE": -0.87, "ωB97M-V": 2.12}, "agreement": "The 4 methods with dispersion agree on the sign, and span 0.91 eV, or 43% of r²SCAN+rVV10's value. RPBE, without dispersion, has the opposite sign to r²SCAN+rVV10."}, {"quantity": "energy of the whole removal from this site", "definition": "[the starting surface] + 2 CH₃COOH → [the surface without its Zr atom and 4 F] + ZrF₂(CH₃COO)₂ + 2 HF", "eV": {"r²SCAN+rVV10": 2.27, "HSE06-D3(BJ)": 1.75, "rev-vdW-DF2": 1.52, "RPBE": -0.18, "ωB97M-V": 2.25}, "agreement": "The 4 methods with dispersion agree on the sign, and span 0.75 eV, or 33% of r²SCAN+rVV10's value. RPBE, without dispersion, has the opposite sign to r²SCAN+rVV10."}, {"quantity": "energy of the whole removal from the bulk crystal", "definition": "[one Zr atom's share of the bulk crystal] + 2 CH₃COOH → ZrF₂(CH₃COO)₂ + 2 HF", "eV": {"r²SCAN+rVV10": 2.76, "HSE06-D3(BJ)": 2.5, "rev-vdW-DF2": 2.2, "RPBE": 1.07, "ωB97M-V": 2.75}, "agreement": "The 4 methods with dispersion agree on the sign, and span 0.56 eV, or 20% of r²SCAN+rVV10's value. RPBE, without dispersion, has the same sign as r²SCAN+rVV10."}], "notes": ["HSE06-D3(BJ), rev-vdW-DF2 and above all RPBE put the prepared surface below the rebuilt one, which shifts their values wherever only one side is rebuilt.", "With 1 CH₃COO, 1 of the surface's own F has gone to a new site, and that state's energy includes this, on which the methods can differ much."], "states": {"about": "All of these are r²SCAN+rVV10's, unless a key names another method. An atom's number is its place in the cell, and a bonded neighbour is any atom within about 1.3 times the sum of the covalent radii. A slab's gap and edges are those of the whole thin slab at its k-points, surface states and underside included, so they aren't the material's own. Where a molecule has no bound empty level, its LUMO is a state of its box. The dipole is the whole cell's, and is positive where its positive end is on top. Numbers differ from state to state. Positions are those of the reacting atom, its ligands and their bonded neighbours, or of the atoms around a vacancy, with the vacuum along +z.", "each": [{"state": "the starting surface", "formula": "Zr₃₃F₁₃₂", "other_starts_relaxed_by_dft_lie_higher_by_eV": [0.06], "bonded_neighbours_Å": {"Zr161": "F164 1.88, F146 2.00, F165 2.04, F162 2.07, F141 2.07, F163 2.08"}, "bonds_that_tie_it_to_the_surface_Å": {"Zr161": [2.0, 2.04, 2.07, 2.07, 2.08]}, "bader_charges_e": {"Zr161": 2.88}, "gap_eV": {"r²SCAN+rVV10": 5.35, "HSE06-D3(BJ)": 6.89}, "band_edges_from_the_vacuum_eV": {"r²SCAN+rVV10": {"highest_filled": -10.2, "lowest_empty": -4.84}, "HSE06-D3(BJ)": {"highest_filled": -11.37, "lowest_empty": -4.48}}, "dipole_e_Å": 0.36, "positions_Å": "F141 9.02 8.54 17.37; F146 10.94 7.50 18.76; Zr161 9.47 8.69 19.39; F162 7.69 9.72 19.18; F163 10.50 10.39 18.79; F164 9.75 8.88 21.24; F165 8.31 7.00 19.41"}, {"state": "the surface with 1 CH₃COO on its Zr atom and 1 F fewer", "formula": "Zr₃₃C₂H₃O₂F₁₃₁", "other_starts_relaxed_by_dft_lie_higher_by_eV": [0.2, 0.21, 0.28, 0.29], "bonded_neighbours_Å": {"Zr161": "F162 1.89, F163 1.98, F164 2.05, F146 2.08, F141 2.11, O168 2.10"}, "bonds_that_tie_it_to_the_surface_Å": {"Zr161": [1.98, 2.05, 2.08, 2.11]}, "ligands'_bonds_to_metal_atoms_Å": ["CH₃COO: O165–Zr26 2.10, O168–Zr161 2.10"], "rise_from_its_starting_place_Å": 0.3, "bader_charges_e": {"Zr161": 2.86, "O165": -1.26, "O168": -1.27, "sum over the ligands": -0.61}, "gap_eV": {"r²SCAN+rVV10": 4.51, "HSE06-D3(BJ)": 5.86}, "dipole_e_Å": 0.72}, {"state": "the surface with 2 CH₃COO on its Zr atom and 2 F fewer", "formula": "Zr₃₃C₄H₆O₄F₁₃₀", "other_starts_relaxed_by_dft_lie_higher_by_eV": [0.34, 0.42, 0.55, 0.62], "bonded_neighbours_Å": {"Zr160": "F162 1.89, F161 2.08, F146 2.10, F163 2.12, F141 2.25, O167 2.13, O174 2.15"}, "bonds_that_tie_it_to_the_surface_Å": {"Zr160": [2.08, 2.1, 2.12, 2.25]}, "ligands'_bonds_to_metal_atoms_Å": ["CH₃COO: O164–Zr26 2.10, O167–Zr160 2.13", "CH₃COO: O171–Zr23 2.07, O174–Zr160 2.15"], "rise_from_its_starting_place_Å": 0.33, "bader_charges_e": {"Zr160": 2.86, "O164": -1.25, "O167": -1.27, "O171": -1.25, "O174": -1.25, "sum over the ligands": -1.21}, "gap_eV": {"r²SCAN+rVV10": 4.26, "HSE06-D3(BJ)": 5.6}, "band_edges_from_the_vacuum_eV": {"r²SCAN+rVV10": {"highest_filled": -8.51, "lowest_empty": -4.25}, "HSE06-D3(BJ)": {"highest_filled": -9.48, "lowest_empty": -3.88}}, "dipole_e_Å": 0.89, "positions_Å": "Zr23 11.15 11.14 17.01; Zr26 12.34 7.24 17.11; F141 7.65 9.56 19.22; F146 10.67 7.37 18.42; Zr160 9.65 8.67 19.71; F161 9.82 9.76 17.95; F162 9.15 8.18 21.48; F163 8.33 7.10 19.17; O164 13.16 7.62 19.01; C165 12.83 8.17 20.11; C166 13.87 8.23 21.17; O167 11.69 8.68 20.33; H168 13.44 8.52 22.12; H169 14.62 8.96 20.86; H170 14.37 7.26 21.23; O171 11.35 11.63 19.01; C172 10.57 11.68 20.03; C173 10.47 12.96 20.77; O174 9.89 10.69 20.41; H175 11.35 13.57 20.60; H176 9.60 13.49 20.37; H177 10.29 12.77 21.83"}, {"state": "CH₃COOH", "formula": "C₂H₄O₂", "bonded_neighbours_Å": {"H1": "O2 0.97"}, "bader_charges_e": {"H1": 0.59, "O5": -1.23}}, {"state": "HF", "formula": "HF", "bonded_neighbours_Å": {"H1": "F2 0.92"}, "bader_charges_e": {"H1": 0.72, "F2": -0.72}}, {"state": "the surface without its Zr atom and 4 F", "formula": "Zr₃₂F₁₂₈", "other_starts_relaxed_by_dft_lie_higher_by_eV": [0.28], "bonded_neighbours_Å": {"F141": "Zr21 1.88", "F160": "Zr23 1.87", "Zr21": "F141 1.88, F142 1.91, F114 2.12, F111 2.14, F127 2.17, F110 2.21, F128 2.25", "Zr30": "F147 1.87, F128 2.02, F117 2.04, F134 2.04, F139 2.05, F109 2.12", "Zr26": "F148 1.87, F118 2.07, F122 2.08, F120 2.08, F125 2.10, F126 2.15, F121 2.20", "Zr22": "8 F at 2.07 to 2.14"}, "gap_eV": {"r²SCAN+rVV10": 5.56, "HSE06-D3(BJ)": 7.06}, "dipole_e_Å": 0.02, "positions_Å": "Zr21 5.99 9.62 17.95; Zr22 8.85 8.41 15.14; Zr26 12.36 7.21 17.04; Zr30 7.30 5.73 17.91; F141 6.92 10.15 19.50; F160 11.33 11.30 18.92"}, {"state": "ZrF₂(CH₃COO)₂", "formula": "ZrC₄H₆O₄F₂", "other_starts_relaxed_by_dft_lie_higher_by_eV": [0.06], "bonded_neighbours_Å": {"Zr1": "F2 1.90, F3 1.90, O11 2.15, O4 2.15, O14 2.26, O7 2.26, C12 2.57, C5 2.57"}, "bader_charges_e": {"Zr1": 2.75, "F2": -0.69, "F3": -0.69, "O4": -1.24, "O7": -1.25, "O11": -1.24, "O14": -1.25}, "homo_lumo_gap_eV": {"r²SCAN+rVV10": 5.49, "HSE06-D3(BJ)": 6.85}, "positions_Å": "Zr1 8.18 7.87 9.59; F2 9.88 7.02 9.43; F3 6.95 6.47 9.23; O4 7.72 8.02 11.68; C5 8.42 9.10 11.84; C6 8.46 9.75 13.17; O7 9.03 9.56 10.84; H8 9.19 10.56 13.18; H9 8.69 9.01 13.94; H10 7.47 10.15 13.40; O11 8.37 9.05 7.81; C12 7.31 9.75 8.06; C13 6.91 10.83 7.13; O14 6.66 9.48 9.11; H15 7.66 11.63 7.19; H16 6.91 10.46 6.11; H17 5.94 11.23 7.40"}, {"state": "ZrF₄", "formula": "ZrF₄", "bonded_neighbours_Å": {"Zr1": "F5 1.90, F3 1.90, F2 1.90, F4 1.90"}, "bader_charges_e": {"Zr1": 2.75, "F5": -0.69}}]}, "run_times": ["r²SCAN+rVV10 relaxation in our DFT code, with the learned potential PET-MAD choosing the steps, 16 runs (160 to 177 atoms): 61 to 543 s each on 16 vCPUs (AMD EPYC, AMD EPYC 9755, Intel Xeon).", "r²SCAN+rVV10 single point in our DFT code, with a search for lower electronic states, 16 runs (160 to 177 atoms): 142 to 700 s each on 16 vCPUs (AMD EPYC, AMD EPYC 9755, Intel Xeon, Intel Xeon Platinum 8259CL).", "search for low forms with the learned potential PET-MAD and D3(BJ), 7 runs (160 to 177 atoms): 2,609 to 6,190 s each on 16 vCPUs (AMD EPYC, Intel Xeon).", "search for low forms with the learned potential PET-MAD and D3(BJ) (165 atoms): 3,458 s on 32 vCPUs (AMD EPYC).", "rev-vdW-DF2 single point in our DFT code, with a search for lower electronic states, 5 runs (160 to 177 atoms): 96 to 202 s each on 16 vCPUs (AMD EPYC, AMD EPYC 9755).", "RPBE single point in our DFT code, with a search for lower electronic states, 5 runs (160 to 177 atoms): 77 to 206 s each on 16 vCPUs (AMD EPYC, AMD EPYC 9755).", "HSE06-D3(BJ) single point in our DFT code, with a search for lower electronic states, 3 runs (165 to 177 atoms): 23 to 33 s each on one H100.", "ωB97M-V single point in our DFT code, with a search for lower electronic states, 3 runs (165 to 177 atoms): 79 to 88 s each on one H100.", "search for a molecule's low forms with the learned potential OrbMol-v2, 4 runs (2 to 17 atoms): 13 to 82 s each on 8 vCPUs (AMD EPYC, Intel Xeon).", "r²SCAN+rVV10 relaxation of a molecule in our DFT code, with the learned potential OrbMol-v2 choosing the steps, 5 runs (2 to 17 atoms): 12 to 90 s each on 16 vCPUs (AMD EPYC, Intel Xeon).", "r²SCAN+rVV10 single point of a molecule in our DFT code, with a search for lower electronic states, 3 runs (2 to 8 atoms): 32 to 44 s each on 8 vCPUs (AMD EPYC).", "rev-vdW-DF2 single point of a molecule in our DFT code, with a search for lower electronic states, 3 runs (2 to 8 atoms): 18 to 25 s each on 8 vCPUs (AMD EPYC).", "RPBE single point of a molecule in our DFT code, with a search for lower electronic states, 3 runs (2 to 8 atoms): 9 to 12 s each on 8 vCPUs (AMD EPYC).", "HSE06-D3(BJ) single point of a molecule in our DFT code, with a search for lower electronic states, 2 runs (2 to 8 atoms): 19 to 28 s each on 8 vCPUs (AMD EPYC).", "ωB97M-V single point of a molecule in our DFT code, with a search for lower electronic states, 2 runs (2 to 8 atoms): 66 to 117 s each on 8 vCPUs (AMD EPYC).", "HSE06-D3(BJ) single point in our DFT code, with a search for lower electronic states, 2 runs (160 atoms): 21 to 22 s each on one H200.", "ωB97M-V single point in our DFT code, with a search for lower electronic states, 2 runs (160 atoms): 59 to 61 s each on one H200.", "r²SCAN+rVV10 single point of a molecule in our DFT code, with a search for lower electronic states, 2 runs (17 atoms): 88 to 89 s each on 16 vCPUs (AMD EPYC 9755, Intel Xeon 6975P-C).", "rev-vdW-DF2 single point of a molecule in our DFT code, with a search for lower electronic states (17 atoms): 38 s on 16 vCPUs (Intel Xeon).", "RPBE single point of a molecule in our DFT code, with a search for lower electronic states (17 atoms): 35 s on 16 vCPUs (Intel Xeon).", "HSE06-D3(BJ) single point of a molecule in our DFT code, with a search for lower electronic states (17 atoms): 11 s on one H100.", "ωB97M-V single point of a molecule in our DFT code, with a search for lower electronic states (17 atoms): 23 s on one H100.", "HSE06-D3(BJ) single point of a molecule in our DFT code, with a search for lower electronic states (5 atoms): 12 s on one H200.", "ωB97M-V single point of a molecule in our DFT code, with a search for lower electronic states (5 atoms): 14 s on one H200.", "r²SCAN+rVV10 single point of the bulk crystal in our DFT code, with a search for lower electronic states (30 atoms): 18 s on 16 vCPUs (AMD EPYC).", "rev-vdW-DF2 single point of the bulk crystal in our DFT code, with a search for lower electronic states (30 atoms): 11 s on 16 vCPUs (AMD EPYC).", "RPBE single point of the bulk crystal in our DFT code, with a search for lower electronic states (30 atoms): 10 s on 16 vCPUs (AMD EPYC).", "HSE06-D3(BJ) single point of the bulk crystal in our DFT code, with a search for lower electronic states (30 atoms): 23 s on one H200.", "ωB97M-V single point of the bulk crystal in our DFT code, with a search for lower electronic states (30 atoms): 36 s on one H200."]}